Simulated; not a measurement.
{"material": "amorphous In₇₇Ga₂₃ oxide", "family": "amorphous oxide semiconductors", "design": {"base": "In", "second": "Ga", "second_percent": 23, "third": null, "third_percent": 0, "fourth": null, "fourth_percent": 0}, "nominal_atomic_percent": {"Ga": 9.2, "In": 30.8, "O": 60.0}, "method": "One cell of this glass, which learned potentials quenched from the melt and DFT then relaxed. One cell's values scatter about the glass's. Springs kept the hot anions from pairing. So fast a quench leaves more disorder than a real glass has, and the composition may really crystallise or unmix. VASP then calculated the cells in r²SCAN+rVV10 at one k-point, without spin. A cell counts as relaxed if no force is over 0.15 eV/Å. A learned potential proposes how the ions follow a strain or a field, and directions in which it slides are pinned. That can leave one cell's modulus a fifth too high. The moduli are Voigt's averages, an upper bound. Neighbours are counted within 1.32 times the cation's usual distance to its three nearest anions, and their means are over the cations. The mean bond length averages each kind of bond's median. The formation energy is from the elements' crystals and molecules, whose runs had their own cutoff and k-meshes, with no correction. The electrons' responses are plain r²SCAN's. ε∞ is from our DFT code, by perturbation theory on a 3×3×3 mesh, with the cells as VASP had relaxed them. The ions' part of κ is VASP's, with Born charges from a finite field at one k-point. The spectrum is VASP's, of independent electrons on a 3×3×3 mesh, with the empty bands raised by HSE06's shift. Tauc's line is fitted where α is 30,000 to 200,000 per cm, and no gap is given where it ends well below the cells' lowest transitions. The index is at 633 nm, from our DFT code's ε∞, with that spectrum's dispersion.", "check_against_measurements": {"summary": "Against measurements on dense films and bulk glasses of oxides and oxynitrides, this method's mean error, and its root-mean-square error in a change, were: density 1% low and 5% (45 cases); Young's modulus 18% low and 21% (29 cases); index 1% high and 3% (34 cases); dielectric constant κ 3% low and 37% (76 cases); Tauc gap 13% low and 23% (31 cases, and 1 with no value). Over amorphous materials of all sorts, they were 1% high and 2% for 50 bond lengths, and 1% high and 13% for 53 coordination numbers. No formation energy or thermal conductivity was compared. Those cases had ε∞ from VASP's finite field at one k-point, so the index and κ with our DFT code's ε∞ haven't been compared with measurements.", "properties": {"density": {"bar": "met", "least_change_taken_as_resolved": "12%"}, "Young's modulus": {"bar": "missed, with an error in a change of 21% (23% among films), against a bar of 11% and 64% for predicting no change", "least_change_taken_as_resolved": "26%"}, "refractive index": {"bar": "missed, with an error in a change of 4.1% among films, against a bar of 3.5% and 19% for predicting no change", "least_change_taken_as_resolved": "7%"}, "dielectric constant κ": {"bar": "missed, with an error in a change of 37% (45% among films), against a bar of 15% and 90% for predicting no change", "least_change_taken_as_resolved": "57%"}, "mean bond length": {"bar": "missed, with an error in a change of 2.7% among films, against a bar of 2% and 22% for predicting no change", "least_change_taken_as_resolved": "4%"}, "mean coordination number": {"bar": "missed, with an error in a change of 13% (15% among films), against a bar of 10% and 69% for predicting no change", "least_change_taken_as_resolved": "17%"}}}, "atoms_in_the_cell": {"Ga": 10, "In": 30, "O": 60}, "density_g_per_cm3": 6.567, "youngs_modulus_gpa": 102.342, "mean_coordination": 5.325, "mean_bond_length_angstrom": 2.098, "formation_energy_ev_per_atom": -1.832, "static_dielectric_constant": 16.926, "refractive_index": 2.152, "bulk_modulus_gpa": 109.764, "shear_modulus_gpa": 38.057, "electronic_dielectric_constant": 4.354, "hse06_gap_between_levels_at_gamma_ev": 2.312, "failures": [], "structure_from_the_learned_potential": {"cubic_cell_side_angstrom": 10.931, "positions_angstrom": {"Ga": [[3.475, 5.402, 8.288], [8.255, 0.874, 2.862], [10.155, 9.146, 4.283], [3.644, 4.027, 0.1], [1.646, 0.66, 5.213], [5.973, 10.491, 8.107], [4.988, 2.33, 8.752], [4.855, 8.232, 5.99], [3.857, 8.343, 9.097], [10.034, 8.431, 1.219]], "In": [[5.563, 4.197, 3.017], [10.44, 5.869, 3.613], [3.984, 2.668, 5.859], [6.836, 4.849, 10.882], [1.931, 8.323, 2.82], [9.253, 3.383, 1.47], [1.567, 8.564, 6.653], [1.162, 3.9, 7.368], [10.274, 2.604, 5.001], [6.727, 7.017, 8.282], [8.602, 3.245, 8.502], [0.491, 0.297, 2.27], [0.986, 8.953, 9.86], [3.024, 5.806, 4.713], [9.89, 6.197, 6.424], [8.765, 9.373, 7.348], [9.483, 6.118, 9.602], [3.816, 10.191, 0.619], [9.429, 0.548, 10.614], [1.603, 1.888, 10.625], [2.845, 2.376, 2.781], [4.687, 7.187, 1.683], [7.041, 1.56, 5.807], [1.351, 5.664, 0.827], [7.255, 7.727, 4.125], [7.072, 4.842, 5.974], [0.326, 0.604, 7.88], [6.958, 8.768, 0.159], [5.987, 1.618, 0.462], [5.032, 10.604, 3.499]], "O": [[9.128, 1.257, 8.725], [3.166, 7.812, 5.41], [0.112, 7.628, 5.443], [5.761, 9.114, 4.7], [4.303, 3.797, 7.741], [8.882, 7.283, 7.871], [3.492, 3.859, 4.135], [0.997, 9.828, 4.032], [2.136, 3.675, 1.168], [4.902, 6.142, 3.559], [10.786, 7.24, 10.786], [0.733, 9.324, 1.268], [10.601, 0.776, 5.879], [4.715, 9.187, 7.582], [1.008, 1.743, 3.707], [6.722, 7.819, 2.075], [0.478, 0.072, 9.99], [5.679, 10.712, 1.416], [9.532, 10.499, 2.948], [8.458, 5.962, 4.75], [8.465, 3.018, 6.329], [6.775, 0.803, 3.901], [10.885, 4.585, 5.282], [8.642, 8.906, 5.261], [5.983, 3.41, 5.007], [10.484, 5.043, 1.738], [1.93, 2.372, 6.168], [3.719, 2.391, 10.179], [10.315, 4.889, 8.036], [2.397, 5.446, 6.76], [2.5, 5.001, 9.836], [9.038, 2.479, 3.384], [3.785, 9.159, 2.505], [7.103, 9.09, 8.885], [1.996, 10.581, 6.724], [10.739, 9.397, 7.968], [4.771, 2.664, 1.839], [7.381, 4.962, 8.008], [7.355, 10.801, 6.929], [10.676, 1.832, 0.907], [2.906, 9.82, 9.806], [8.014, 1.405, 1.054], [4.93, 8.411, 10.775], [6.428, 3.043, 9.831], [9.81, 7.789, 2.909], [1.557, 6.322, 3.302], [2.124, 7.724, 8.504], [8.925, 4.21, 10.39], [3.562, 0.955, 4.357], [2.639, 7.231, 1.046], [5.498, 0.564, 9.559], [7.53, 6.731, 10.312], [8.908, 9.486, 0.24], [6.206, 6.892, 6.164], [0.848, 2.459, 8.787], [4.696, 6.686, 8.669], [4.905, 5.221, 0.708], [5.277, 1.448, 7.06], [7.338, 4.266, 1.879], [2.427, 0.763, 1.361]]}}, "structure_relaxed_by_dft": {"cubic_cell_side_angstrom": 10.886, "positions_angstrom": {"Ga": [[3.428, 5.417, 8.241], [8.227, 0.872, 2.849], [10.124, 9.127, 4.303], [3.597, 4.043, 0.061], [1.663, 0.602, 5.163], [5.911, 10.468, 8.049], [4.938, 2.317, 8.716], [4.831, 8.193, 5.927], [3.848, 8.295, 9.068], [9.972, 8.393, 1.24]], "In": [[5.539, 4.172, 3.0], [10.398, 5.838, 3.621], [3.941, 2.647, 5.834], [6.806, 4.843, 10.815], [1.951, 8.295, 2.821], [9.212, 3.376, 1.468], [1.569, 8.504, 6.643], [1.145, 3.903, 7.329], [10.266, 2.563, 4.992], [6.711, 7.023, 8.258], [8.604, 3.232, 8.464], [0.49, 0.296, 2.244], [0.991, 8.899, 9.846], [3.007, 5.781, 4.67], [9.845, 6.193, 6.418], [8.741, 9.386, 7.354], [9.439, 6.106, 9.579], [3.829, 10.182, 0.575], [9.399, 0.555, 10.55], [1.576, 1.899, 10.577], [2.835, 2.357, 2.758], [4.679, 7.165, 1.67], [7.018, 1.568, 5.776], [1.335, 5.658, 0.836], [7.261, 7.694, 4.1], [7.028, 4.819, 5.972], [0.37, 0.587, 7.832], [6.922, 8.784, 0.177], [5.983, 1.616, 0.46], [5.024, 10.558, 3.466]], "O": [[9.076, 1.222, 8.656], [3.134, 7.803, 5.329], [0.129, 7.582, 5.403], [5.768, 9.078, 4.662], [4.259, 3.789, 7.697], [8.85, 7.286, 7.859], [3.462, 3.834, 4.114], [1.018, 9.802, 4.029], [2.126, 3.671, 1.171], [4.882, 6.117, 3.544], [10.744, 7.208, 10.766], [0.73, 9.275, 1.281], [10.539, 0.701, 5.842], [4.68, 9.13, 7.532], [1.004, 1.733, 3.681], [6.711, 7.793, 2.068], [0.487, 0.071, 9.953], [5.725, 10.632, 1.382], [9.498, 10.445, 2.943], [8.424, 5.924, 4.751], [8.446, 3.016, 6.308], [6.739, 0.808, 3.877], [10.855, 4.556, 5.286], [8.614, 8.863, 5.283], [5.944, 3.385, 5.002], [10.427, 5.033, 1.738], [1.885, 2.338, 6.154], [3.664, 2.389, 10.129], [10.278, 4.888, 8.024], [2.377, 5.446, 6.697], [2.43, 4.99, 9.773], [9.006, 2.477, 3.388], [3.785, 9.143, 2.472], [7.067, 9.094, 8.864], [2.021, 10.517, 6.71], [10.726, 9.33, 7.944], [4.779, 2.586, 1.874], [7.358, 4.953, 8.003], [7.307, 10.76, 6.872], [10.64, 1.84, 0.903], [2.885, 9.786, 9.736], [8.001, 1.413, 1.044], [4.909, 8.376, 10.726], [6.387, 3.029, 9.78], [9.738, 7.754, 2.93], [1.546, 6.287, 3.256], [2.124, 7.636, 8.481], [8.893, 4.184, 10.35], [3.544, 0.928, 4.354], [2.639, 7.217, 1.017], [5.426, 0.544, 9.546], [7.505, 6.732, 10.294], [8.882, 9.462, 0.234], [6.164, 6.85, 6.143], [0.803, 2.462, 8.741], [4.701, 6.632, 8.673], [4.877, 5.183, 0.718], [5.235, 1.419, 7.042], [7.301, 4.253, 1.863], [2.426, 0.754, 1.342]]}}, "run_times": ["r²SCAN response to a field in our DFT code, 4 runs (100 atoms): 26 to 28 s each on one H100."]}